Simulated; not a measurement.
{"formula": "Cu4Zr7S16", "space_group": "R3m", "property": "point defect", "of": {"defect": "interstitial H"}, "method": {"name": "r²SCAN supercell at one k-point, searched from several starting structures in PBEsol, corrected for its size, and set against HSE06's band edges", "program": "VASP 6.6.1, with our DFT code for the band edges and the permittivity, and pydefect 0.10.1 for the correction", "known_error": "Hydrogen's levels were 0.07 eV from measured ones on average in eight semiconductors; formation energies were 0.5 eV off for Schottky and Frenkel pairs, nearly all in halides, and a like calculation of neutral oxygen vacancies was 0.8 eV off."}, "notes": ["Only its likeliest places were calculated, so a lower one may have been missed. Only the nearest neighbours are listed, so longer bonds may be left out.", "The remaining notes are on the crystal's structure and ground state.", "r²SCAN puts Cu's and Ag's filled d levels too high, so such a compound's gap is typically 0.6 to 1.1 eV too narrow, and can close."], "caution": "Some of these results are doubtful; see the notes after them.", "values": {"host_band_gap_eV": 1.09, "stable_charges": [1, 0], "transition_levels": [{"charges": "+1/0", "above_valence_band_eV": 1.08, "below_conduction_band_eV": 0.01, "kind": "shallow donor"}], "formation_energy_with_fermi_level_at_valence_band_top_eV": {"+1": -0.07, "0": 1.01, "-1": 2.69}, "formation_energy_with_fermi_level_in_mid_gap_eV": 0.47, "growth_for_these_energies": {"favours_the_defect": "most", "chemical_potentials_from_elements_at_0_K_eV": {"H": -0.71}, "in_equilibrium_with": ["H₂ gas at 1000 K and 1 bar"]}}, "structure": {"cell": {"a": 7.424, "c": 35.788}, "sites": [["Cu", "3a", 0, 0, 0], ["Cu", "3a", 0, 0, 0.119], ["Cu", "3a", 0, 0, 0.2866], ["Cu", "3a", 0, 0, 0.6202], ["Zr", "3a", 0, 0, 0.8099], ["Zr", "9b", 0.1616, 0.8384, 0.3891], ["Zr", "9b", 0.1676, 0.8324, 0.8931], ["S", "3a", 0, 0, 0.1845], ["S", "3a", 0, 0, 0.4304], ["S", "3a", 0, 0, 0.6838], ["S", "3a", 0, 0, 0.9341], ["S", "9b", 0.1612, 0.8388, 0.7658], ["S", "9b", 0.1678, 0.8322, 0.2642], ["S", "9b", 0.1694, 0.8306, 0.0176], ["S", "9b", 0.1743, 0.8257, 0.5178]], "relaxed_in": "r²SCAN", "starting_structure": "a guess, made by putting other elements into another crystal's structure, and relaxing or resizing it with learned potentials"}, "ground_state": {"method": "r²SCAN", "program": "our DFT code", "energy_above_hull_meV_per_atom": 0, "magnetic_order": "none"}, "notes_on_the_results": {"notes": ["Charges from +1 to −1 were calculated, in a supercell of 81 atoms whose images lie 12.7 Å apart. There, at one mean-value k-point, away from Γ, VASP relaxed twelve defect structures with PBEsol, and then, with r²SCAN, the best at each charge that the defect held. A relaxation stops, often at its first step in the second functional, once it is predicted to gain under 4 meV more in the first or 8 meV in the second, and that gain is counted. One that runs out of steps may have up to 50 meV left. The size correction (after Kumagai and Oba) uses a static permittivity of 18 to 30 by axis, from our DFT code's perturbation theory with r²SCAN. That functional gives this crystal a direct gap of only 0.46 eV, so the permittivity is a rough one, from a coarse k-mesh that avoids the points of high symmetry.", "Aligned by the mean electrostatic potential, HSE06's valence-band top lies 0.50 eV below r²SCAN's, and its conduction-band bottom 0.13 eV above r²SCAN's, whose gap is 0.46 eV with the supercell's settings. Unless it is said below, a deep level stays put while those edges move, so its depth changes by that edge's shift.", "The level (+1/0) is shallow: no deeper state of its electron was found by a search that began in PBEsol, and a hydrogen-like model with a calculated band mass of 0.37 free-electron masses binds it by under 0.01 eV. No negative state was found to be stable in the gap (though the crossing (+1/−1) lies only 0.29 eV inside the conduction band).", "At a charge of +1, it has 1 S at 1.36 Å.", "At a charge of −1 it or the atoms near it can rearrange, but the best such structure that was found misses being stable by 0.59 eV where it comes nearest: it has 2 Zr at 1.92 Å.", "H₂ is taken as no richer than at 1000 K and 1 bar, and all else is at 0 K. Steam and hydrogen's other gaseous compounds are counted only as solids at 0 K, so in a crystal that hydrogen reduces easily the true formation energy is higher. With the Fermi level less than 0.07 eV above the valence-band top its energy is below zero, so it would form until it had pushed the Fermi level back."]}, "run_times": {"this_property": ["Our DFT code, r²SCAN single point (27 atoms, 25 k-points): 12 s on 4 vCPUs (AMD EPYC).", "Our DFT code, HSE06 single point (27 atoms, 32 k-points): 97 s on 32 vCPUs (Intel Xeon).", "Our DFT code, r²SCAN single point with band energies (27 atoms, 32 k-points, bands at 4 k-points): 12 s on 4 vCPUs (AMD EPYC).", "Our DFT code, r²SCAN DFPT permittivity and Born charges with their ground state (27 atoms, 25 k-points): 15 min on 16 vCPUs (AMD EPYC).", "Our DFT code, r²SCAN DFPT Γ-point phonons with their ground state (27 atoms, 25 k-points): 4.1 h on 16 vCPUs (Intel Xeon).", "pydefect, finite-size charge corrections, 12 runs: 2 to 3 s each on 4 vCPUs (AMD EPYC), summing to 25 s.", "Its runs, timed or not, include those on the perfect crystal, and any on an element, but not those behind its hull of competing phases."]}}